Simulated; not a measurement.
{"formula": "Ba3(PO4)2", "space_group": "R-3m", "property": "electronic permittivity and Born charges", "method": {"name": "HSE06 perturbation theory, with the ions held, on the structure from r²SCAN", "program": "dft", "known_error": "In our tests of HSE06 on 19 crystals without moments, the electronic permittivity was typically 2% from the measured one, and at worst 35% too low."}, "notes": ["The indices and the reflectance, at normal incidence, hold well below the gap and above the vibrations, and the polarisability is by Clausius and Mossotti's relation. A single permittivity is a mean over directions, and the single index and the reflectance follow from the mean electronic permittivity. The principal indices are listed lowest first, and the birefringence is their spread.", "Tensors have x along a and y in the plane of a and b, and a Born tensor is that of the atom at its site's listed position, with a row for each direction of the field. An element's sites are numbered in the structure's order.", "The structure's stability wasn't tested in HSE06.", "The remaining notes are on the crystal's structure and ground state.", "The gap in r²SCAN is typically 20 to 30% too narrow, by our tests."], "values": {"electronic_permittivity": 3.01, "refractive_index": 1.73, "principal_refractive_indices": [1.732, 1.735, 1.735], "birefringence": 0.003, "reflectance_below_the_gap": 0.072, "electronic_polarisability_Å3_per_formula_unit": 18.3, "electronic_permittivity_tensor": [[3.01, 0, 0], [0, 3.01, 0], [0, 0, 3.0]], "born_charges_e": [{"site": "Ba1", "mean": 2.71, "tensor": [[2.7, 0, 0], [0, 2.7, 0], [0, 0, 2.71]]}, {"site": "Ba2", "mean": 2.84, "tensor": [[2.81, 0, 0], [0, 2.81, 0], [0, 0, 2.91]]}, {"site": "P", "mean": 3.37, "tensor": [[3.36, 0, 0], [0, 3.36, 0], [0, 0, 3.38]]}, {"site": "O1", "mean": -1.82, "tensor": [[-1.35, 0, 0], [0, -1.35, 0], [0, 0, -2.76]]}, {"site": "O2", "mean": -1.91, "tensor": [[-2.24, 0.32, 0.27], [0.32, -1.87, -0.15], [0.3, -0.17, -1.63]]}]}, "measured": ["Measured: refractive index 1.645 (at 589 nm, greatest principal value).", "Measured: refractive index 1.514 (at 589 nm, least principal value)."], "structure": {"cell": {"a": 5.612, "c": 21.065}, "sites": [["Ba", "3a", 0, 0, 0], ["Ba", "6c", 0, 0, 0.2088], ["P", "6c", 0, 0, 0.4075], ["O", "6c", 0, 0, 0.3345], ["O", "18h", 0.1501, 0.8499, 0.5674]], "relaxed_in": "r²SCAN", "starting_structure": "a measured one from the Crystallography Open Database"}, "ground_state": {"method": "r²SCAN", "program": "dft", "energy_above_hull_meV_per_atom": 0, "magnetic_order": "none"}, "run_times": {"this_property": ["HSE06 single point (13 atoms, 16 k-points): 12 s on 16 vCPUs (AMD EPYC).", "HSE06 DFPT permittivity and Born charges with their ground state (13 atoms, 16 k-points): 68 s on 16 vCPUs (AMD EPYC).", "Together these used 21 vCPU-minutes."]}}